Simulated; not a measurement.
{"formula": "CaTiO3", "space_group": "Imma", "property": "large polarons", "method": {"name": "r²SCAN, by Fröhlich's model and Feynman's solution of it, from the band masses, the Born charges and the vibrations at Γ", "program": "dft", "known_error": "In our tests on six simple semiconductors and halides, the electrons' coupling lay within 20% of the value that follows from measurements in five (listed by Devreese, arXiv:cond-mat/0004497) and was half of it in CuCl (whose measured phonon we took from memory), and holes, edges of d or f bands and compounds of Pb, Bi or Po weren't tested."}, "notes": ["Masses are in electron masses, at the polar phonons' energy from each band edge, and α is the Fröhlich coupling. The model leaves out short-range forces, which can trap a carrier whatever its α.", "Here k is in the reciprocal vectors of the cell that is given.", "The remaining notes are on the crystal's structure and ground state.", "The gap in r²SCAN is typically 20 to 30% too narrow, by our tests."], "caution": "Some of these results are doubtful; see the notes after them.", "structure": {"cell": {"a": 5.422, "b": 7.601, "c": 5.431}, "sites": [["Ca", "4e", 0, 0.25, 0.4881], ["Ti", "4a", 0, 0, 0], ["O", "4e", 0, 0.25, 0.9159], ["O", "8g", 0.25, 0.0456, 0.25]], "relaxed_in": "r²SCAN", "starting_structure": "a calculated one from the Materials Project"}, "values": {"electron_frohlich_coupling": null, "electron_polaron_binding_meV": null, "electron_polaron_mass_m_e": null, "hole_frohlich_coupling": null, "hole_polaron_binding_meV": null, "hole_polaron_mass_m_e": null, "mean_longitudinal_polar_phonon_meV": null}, "ground_state": {"method": "r²SCAN", "program": "dft", "energy_above_hull_meV_per_atom": 12, "magnetic_order": "none"}, "notes_on_the_results": {"notes": ["A vibration at Γ is imaginary, at 65i cm⁻¹, so the crystal would distort. That vibration's kinetic energy is 53% O and 45% Ti.", "ε∞ is 5.63. What follows is for the undistorted crystal, and leaves out any vibration that stays imaginary with the long wave's own field. By the others, 1/ε∞ − 1/ε₀, as a mean over directions, is 0.180. The longitudinal polar modes that screen most lie between 57 and 99 meV. Of all this, only ε∞ counts as a value.", "Electrons, at Γ: the conductivity mass is 0.80, and α uses ⟨√m⟩² = 0.99. Summed over the polar modes, α is 2.40, and with a mean phonon of 81 meV the length √(ħ/2mω) is 6.9 Å. The polaron is bound by 201 meV, and its mass is 1.5. With the band's anisotropy, the coupling is taken to add to the polaron's mass as α = 3.01 would in a round band. By direction and band, the masses run from about 0.48 to 5.4 or more, so one mass stands for them only roughly. None of these numbers for the electrons counts as a value, since the crystal would distort.", "Holes, at the zone-boundary point k = (0, 1, 0): the conductivity mass is 1.9, and α uses ⟨√m⟩² = 2.5. Summed over the polar modes, α is 3.77, and with a mean phonon of 82 meV the length √(ħ/2mω) is 4.4 Å. The polaron is bound by 324 meV, and its mass is 7.1. With the band's anisotropy, the coupling is taken to add to the polaron's mass as α = 4.93 would in a round band. By direction and band, the masses run from about 1.2 to 24 or more, so one mass stands for them only roughly. So heavy a carrier, with so short a length, may really be a small polaron, which this model doesn't describe. None of these numbers for the holes counts as a value, since the crystal would distort.", "The remaining notes are on the crystal's structure and ground state.", "The crystal lies 12 meV per atom above another structure of this formula, a measured one (COD 1567488) in space group Pnma."]}, "run_times": {"this_property": ["r²SCAN DFPT Γ-point phonons, permittivity and Born charges with their ground state (10 atoms, 5×5×5 k-mesh, further k-points of its own for the field's response): 30 s on 16 vCPUs (Intel Xeon).", "r²SCAN single point with band energies, 2 runs (10 atoms, 72 k-points, bands at 56 k-points): 8 to 11 s each on 4 vCPUs (Intel Xeon).", "Together these used 9.3 vCPU-minutes."]}}